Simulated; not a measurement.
{"formula": "Sr2PrSbO6", "space_group": "P2_1/c", "property": "Mössbauer parameters", "of": {"nucleus": "121Sb"}, "method": {"name": "r²SCAN", "program": "our DFT code", "known_error": "In our tests its isomer shifts missed 16 measured ones by 0.5 mm/s on average, and its quadrupole couplings missed 83 measured ones of various elements, three of them Sb's, by 10% in the median."}, "notes": ["The parameters are for atoms at rest. Velocities are for the γ ray of 37.13 keV. The coupling is eQVzz, for the ground level's tabulated quadrupole moment Q of −543 mb (Stone, IAEA, INDC(NDS)-0833, 2021).", "The isomer shift is against InSb, from the density at the nucleus by a straight line that is fitted to the measured shifts of 16 sites. In our tests that line put InSb itself at +0.47 mm/s, and not at zero. How well it ranks similar crystals hasn't been tested. Any hyperfine field from the 4f moments of Pr is left out.", "Spin–orbit coupling is left out, which can move the gradients at and beside Sb. In our tests it moved some heavy elements' by next to nothing, and Bi's in Bi₂Se₃ by over half.", "Where the asymmetry is near 1, the signs and Vzz's axis say little.", "The remaining notes are on the crystal's structure and ground state.", "Pr is calculated as trivalent, with its 4f electrons held in the core, so their moment and levels are left out. Its PAW file is pslibrary's, regenerated with an added f projector that was set by agreement with VASP.", "Pr's filled 4f level can really lie above the anions' bands, and narrow the gap greatly.", "The gap in r²SCAN is usually too narrow, unless a real 4f level lies inside it.", "The ground state's values with spin–orbit coupling are our DFT code's without it, plus the changes that VASP finds in r²SCAN, since our DFT code can't add it with our PAW files that hold 4f electrons in the core."], "caution": "The crystal's structure or ground state is in some doubt; see the notes after the results.", "values": {"sites": {"Sb": {"isomer_shift_mm_per_s": 8.15, "quadrupole_coupling_mm_per_s": 0.57, "Vzz_1e21_V_per_m2": 1.29, "asymmetry": 0.98}}}, "structure": {"cell": {"a": 5.898, "b": 6.03, "c": 10.241, "beta": 124.74}, "sites": [["Sr", "4e", 0.2617, 0.0432, 0.7498], ["Pr", "2a", 0, 0, 0], ["Sb", "2d", 0.5, 0, 0.5], ["O", "4e", 0.1801, 0.0342, 0.2731], ["O", "4e", 0.2746, 0.6869, 0.0462], ["O", "4e", 0.3721, 0.2283, 0.0536]], "relaxed_in": "r²SCAN", "starting_structure": "a calculated one from the Open Quantum Materials Database"}, "ground_state": {"method": "r²SCAN", "program": "our DFT code", "energy_above_hull_meV_per_atom": 0, "magnetic_order_without_4f_moments": "none"}, "notes_on_the_results": {"notes": ["At Sb the asymmetry is so near 1 that the quadrupole coupling and Vzz have no sign.", "By Löwdin's projections, Sb's valence shell holds 0.95 s and 1.78 p electrons, of which the p orbital along the axis of Vzz holds 0.59 electrons, and the two across it 0.60 each on average. These counts move charge from anions to cations, so they compare only between sites with like neighbours, and to about 0.03 electron. In our tests an imbalance of under 0.2 electron followed the gradient poorly. In a few test crystals an s electron was worth about −19 mm/s of shift, and a p electron +1.", "The remaining notes are on the crystal's structure and ground state.", "Learned potentials relaxed some other structures of this formula and put them higher, and DFT didn't calculate them, so one may still be lower."]}, "run_times": {"this_property": ["Our DFT code, r²SCAN single point with electric field gradients (20 atoms, 140 k-points): 11 s on 16 vCPUs (AMD EPYC).", "Our DFT code, r²SCAN single point (20 atoms, 140 k-points): 18 s on 16 vCPUs (AMD EPYC).", "Together these used 7.7 vCPU-minutes."]}}